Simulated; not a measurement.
{"material": "amorphous In₃₉Zn₃₆Sn₂₅ oxide", "nominal_atomic_percent": {"In": 15.95, "O": 59.1, "Sn": 10.22, "Zn": 14.72}, "how_its_cells_were_made": "The learned potential PET-MAD-S 1.6 cooled 6 melts of about 100 atoms (starting temperature 3400 to 4000 K) at 75 to 88 K/ps, with its pressure corrected to DFT's, to 45% of their starting temperature, and then to 300 K in a few ps. VASP, in r²SCAN+rVV10 without spin, then relaxed each glass's atoms and volume at 0 K. Springs kept the hot anions from pairing. So fast a quench leaves more disorder than a real glass has, and the composition may really crystallise or unmix.", "cell": "Number 1 of 6. One cell's values scatter about the glass's.", "atoms_in_the_cell": {"In": 16, "O": 59, "Sn": 10, "Zn": 15}, "structure": {"method": "A learned potential's quench, last relaxed in r²SCAN+rVV10 by our DFT code.", "cubic_cell_side_angstrom": 10.872, "positions_angstrom": {"In": [[1.11, 0.56, 5.88], [6.0, 10.1, 8.68], [4.01, 5.25, 8.42], [8.9, 6.55, 5.41], [1.23, 3.2, 8.57], [7.06, 7.47, 2.56], [6.28, 3.7, 5.92], [0.35, 5.95, 2.94], [8.63, 1.34, 6.03], [10.2, 2.67, 0.77], [8.3, 10.6, 0.73], [7.29, 9.38, 5.36], [2.92, 0.39, 9.28], [0.62, 6.24, 7.9], [6.03, 2.34, 9.29], [4.48, 4.77, 2.84]], "O": [[0.45, 10.01, 4.33], [6.94, 9.44, 1.8], [8.15, 7.9, 6.82], [10.52, 7.99, 8.69], [8.54, 8.24, 3.98], [0.09, 6.94, 5.96], [10.51, 2.02, 5.63], [9.12, 4.37, 1.27], [4.09, 9.34, 8.58], [2.59, 6.65, 9.15], [6.48, 0.27, 10.49], [9.45, 10.22, 9.96], [3.54, 3.0, 2.47], [1.31, 1.6, 9.96], [10.57, 10.07, 1.71], [4.82, 0.97, 8.35], [4.91, 7.29, 3.14], [2.26, 1.2, 4.16], [7.68, 5.13, 6.92], [1.03, 4.56, 1.52], [7.29, 8.49, 9.17], [3.02, 9.87, 2.44], [4.48, 8.67, 0.59], [4.56, 4.92, 4.93], [3.66, 5.89, 1.29], [6.94, 6.36, 4.51], [9.62, 5.11, 4.07], [2.19, 4.73, 7.34], [5.29, 6.66, 7.2], [5.1, 2.04, 5.36], [5.33, 8.92, 5.55], [3.73, 0.76, 0.3], [1.79, 7.35, 3.38], [2.22, 1.6, 7.42], [3.14, 7.19, 5.74], [10.47, 4.33, 7.33], [5.58, 0.79, 2.7], [1.85, 7.6, 0.61], [7.54, 3.64, 9.92], [6.45, 4.64, 2.28], [0.75, 1.81, 2.01], [5.7, 5.89, 9.62], [7.67, 2.47, 7.47], [8.58, 1.55, 1.62], [0.23, 5.44, 9.92], [5.22, 3.31, 0.08], [8.27, 0.07, 4.4], [1.99, 9.58, 6.49], [7.53, 6.54, 0.73], [5.06, 3.61, 7.71], [1.36, 4.49, 4.34], [10.37, 10.66, 7.48], [2.75, 3.97, 9.97], [7.59, 10.5, 7.22], [10.19, 7.26, 1.44], [10.01, 2.71, 9.46], [8.68, 5.91, 9.15], [1.61, 9.68, 9.81], [7.71, 2.9, 4.5]], "Sn": [[5.13, 10.49, 1.18], [8.77, 3.95, 8.34], [6.46, 4.83, 0.28], [1.34, 0.03, 2.72], [8.99, 9.24, 8.21], [3.26, 7.87, 2.07], [9.44, 6.01, 0.15], [2.02, 5.6, 0.07], [5.1, 6.92, 5.17], [6.99, 6.68, 8.24]], "Zn": [[2.59, 5.3, 5.53], [3.16, 8.33, 9.98], [7.33, 1.44, 3.18], [0.33, 8.84, 0.32], [3.45, 2.67, 0.53], [4.17, 1.56, 3.77], [10.69, 3.9, 5.37], [10.62, 0.74, 9.26], [1.38, 8.22, 5.09], [4.0, 2.06, 6.86], [3.74, 8.8, 6.78], [8.18, 4.21, 3.09], [1.69, 3.1, 3.06], [9.63, 9.7, 3.42], [0.99, 9.25, 8.05]]}}, "density": {"method": "The volume that VASP's r²SCAN+rVV10 gave after the learned potential's quench.", "known_error": "It was 4% from the measured density (root mean square) in 45 oxide glasses and dense films.", "g_per_cm3": 6.4}, "thermal_conductivity": {"method": "Calculated by the harmonic theory of Allen and Feldman, in r²SCAN+rVV10 without spin, by our plane-wave PAW DFT code. That relaxed the cell's atoms again at its volume, to 0.003 eV/Å, and found its force constants by perturbation theory, at 500 eV and Γ. They were interpolated to 4×4×4 wavevectors, with the long-ranged forces of the Born charges. A mode's diffusivity sums its couplings to the others by the heat flux, and we gave that sum's delta function a Gaussian's standard deviation of 0.98 meV, which is four spacings of the lower half of the modes. The modes have Bose–Einstein statistics, and the structure is frozen at every temperature. Anharmonicity, the long free paths of sound waves, any electrons' heat and a film's interfaces are left out.", "known_error": "It usually reads low, and it failed its check on films. For about 55 bulk oxide glasses at room temperature, it gave a median 0.8 of the measured value, and 0.65 to 1.1 for eight in ten. About a quarter of those were measured as diffusivities, which we multiplied by our own heat capacities. For 19 oxide and nitride films the median was 0.8 too, but that range was 0.5 to 1.6, and it predicted the changes between one laboratory's films no better than assuming none. In–Zn and In–Ga–Zn oxides read 0.45 to 0.75, and no oxide of Hf or Zr could be checked. Other temperatures are nearly unchecked, and the cold values can be much lower still, as Si₃N₄'s was at 100 K.", "cautions": ["Some of these results are doubtful; see the notes after them."], "at_300_k_w_per_m_k": 0.794, "along_x_y_and_z_at_300_k_w_per_m_k": [0.812, 0.797, 0.772], "by_temperature_w_per_m_k": {"100 K": 0.45, "150 K": 0.587, "200 K": 0.683, "250 K": 0.748, "300 K": 0.794, "400 K": 0.848, "500 K": 0.878, "600 K": 0.895}, "notes_on_the_results": {"cautions": ["In this cell, the Bragg reflections are near or over our limit for a glass, so there may be some crystalline order."]}}, "dielectric_response": {"method": "Perturbation theory in r²SCAN+rVV10 by our DFT code, on a shifted 2×2×2 mesh, with the ions' part from the harmonic modes at Γ. One soft mode can dominate that part in a cell.", "known_error": "These weren't themselves checked against measurements. In 356 oxide cells both constants were a median 2% above those of a method in VASP, whose static constant erred by about 25% against measured oxides. That one was 1.6 to 1.8 times too high for five of nine films with much La or Zr, and only 0.4 to 0.6 of the four highest measured constants, those of Nb₂O₅, SrTa₂O₆, LaLuO₃ and a bismuth borate.", "electronic_dielectric_constant": 4.42, "static_dielectric_constant": 17.5, "mean_born_charges_e": {"In": 3.26, "O": -2.1, "Sn": 3.92, "Zn": 2.16}}, "run_times": ["r²SCAN+rVV10 relaxation, perturbation theory with a field and Allen–Feldman sums in our DFT code (100 atoms): 725 s on 16 vCPUs (AMD EPYC)."]}